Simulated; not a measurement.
{"formula": "CsBi3Se5", "space_group": "Pnma", "property": "relaxed structure and ground state", "method": {"name": "B3LYP", "program": "dft", "in_general": "The crystal is relaxed with density functional theory in a plane-wave PAW code, using B3LYP, a hybrid functional that was fitted to molecules, with a fifth of exact exchange, with spin. DFT starts from a learned potential's guess (PET-MAD or PET-OMat) where that lies near the starting structure, and from the starting structure too where the guess goes far. A few collinear magnetic orders are tried wherever a moment survives, and the relaxation keeps the starting symmetry unless such an order lowers it. All this is at 0 K, for perfectly ordered crystals, without zero-point energy, spin–orbit coupling, a Hubbard U or long-range dispersion forces. Here r²SCAN relaxes each crystal first and searches its magnetic orders. B3LYP then relaxes it again on a coarser k-mesh, and its energy is corrected to the usual mesh by the change that r²SCAN shows between the two. In HSE06, where we tested it, that leaves an error of about 2 meV per atom in an insulator, and up to 20 in a metal. Where both functionals give a crystal no moments and a gap of over 0.15 eV, and r²SCAN shows that the coarser mesh displaces its structure, that is corrected in the same way.", "caveats": ["Spin–orbit coupling, which is left out, may narrow this gap. In our tests on 266 insulators with bismuth, pooled over methods from PBE and r²SCAN to hybrids and G₀W₀, it took 0.45 eV off the gap in the median, and up to 1.7."]}, "structure": {"cell": {"a": 23.558, "b": 4.278, "c": 12.772}, "sites": [["Cs", "4c", 0.213, 0.25, 0.0077], ["Bi", "4c", 0.0223, 0.25, 0.1353], ["Bi", "4c", 0.1217, 0.25, 0.6892], ["Bi", "4c", 0.4271, 0.25, 0.902], ["Se", "4c", 0.06, 0.25, 0.9156], ["Se", "4c", 0.1516, 0.25, 0.4738], ["Se", "4c", 0.3066, 0.25, 0.2442], ["Se", "4c", 0.3922, 0.25, 0.6953], ["Se", "4c", 0.4837, 0.25, 0.141]], "relaxed_in": "B3LYP", "starting_structure": "a measured one from the Crystallography Open Database", "before_relaxation": {"space_group": "Pnma", "cell": {"a": 22.74, "b": 4.171, "c": 12.472}, "sites": [["Cs", "4c", 0.212, 0.25, 0.0115], ["Bi", "4c", 0.0238, 0.25, 0.1366], ["Bi", "4c", 0.1237, 0.25, 0.6937], ["Bi", "4c", 0.4255, 0.25, 0.9062], ["Se", "4c", 0.0633, 0.25, 0.9154], ["Se", "4c", 0.1561, 0.25, 0.4714], ["Se", "4c", 0.3011, 0.25, 0.2526], ["Se", "4c", 0.388, 0.25, 0.6942], ["Se", "4c", 0.4808, 0.25, 0.139]]}}, "values": {"volume_Å3_per_atom": 35.75, "density_g_per_cm3": 5.96, "formation_energy_eV_per_atom": -0.604, "band_gap_eV": 1.85, "least_direct_gap_eV": 1.98, "magnetic_order": "none"}, "measured": ["Measured at an unlisted temperature: a = 22.740 Å, b = 4.171 Å and c = 12.472 Å (Kim et al., Chemical Communications, 2006; COD 7100873). The relaxed volume is 8.8% larger. In the measured cell, the relaxed fractional coordinates put every atom within 0.17 Å of its measured place."], "notes_on_the_results": {"notes": ["Relaxed CsBi₃Se₅: space group Pnma, 36 atoms in the primitive cell, 35.75 Å³ per atom, 5.96 g/cm³", "Neighbours: Cs has 8 Se at 3.74 to 4.06 Å. Bi1 has 6 Se at 2.94 to 3.04 Å [BiSe₆ octahedron]. Bi2 has 6 Se (3 at 2.82 to 2.84 and 3 at 3.24 to 3.33 Å). Bi3 has 6 Se at 2.76 to 3.33 Å [BiSe₆ octahedron, uneven bonds, angles 84 to 96°]. Se1 has 4 Bi (1 at 2.94, 2 at 2.96 and 1 at 3.24 Å) and 1 Cs at 3.79 Å. Se2 and Se4 have 3 Bi at 2.76 to 3.04 Å and 2 Cs at 3.86 to 4.06 Å. Se3 has 2 Bi at 2.82 Å (99° apart) and 3 Cs (1 at 3.74 and 2 at 4.01 Å). Se5 has 6 Bi (1 at 3.00, 2 at 3.05 and 3 at 3.33 Å).", "Formation energy: −0.604 eV per atom, from bcc Cs (space group Im-3m), rhombohedral Bi (space group R-3m) and trigonal Se (space group P3_121).", "Magnetism: no moments.", "r²SCAN had relaxed the crystal to 33.35 Å³ per atom.", "Band gap (B3LYP): 1.85 eV, indirect, from a point near k = (0, 0.2, 0.17) to the zone-boundary point k = (0, 0, 0.5). The least direct gap is 1.98 eV, at a point near k = (0.06, 0, 0.47). Spin–orbit coupling, which is left out, may narrow this gap. In our tests on 266 insulators with bismuth, pooled over methods from PBE and r²SCAN to hybrids and G₀W₀, it took 0.45 eV off the gap in the median, and up to 1.7. On this structure r²SCAN's gap is 1.24 eV, and its least direct gap is 1.35 eV. Here k is in the reciprocal axes of the conventional cell."]}, "run_times": {"this_calculation": ["The learned potential PET-MAD, first guess at the structure, which DFT may not use (36 atoms): 13 s on 4 vCPUs (AMD EPYC).", "r²SCAN single point, 3 runs (36 atoms): from 20 s (10 k-points, spin-polarised) to 36 s (42 k-points) on 16 vCPUs, summing to 79 s.", "r²SCAN single point (36 atoms, 10 k-points): 40 s on 4 vCPUs (AMD EPYC).", "r²SCAN relaxation (36 atoms, 10 k-points, 8 steps): 57 s on 16 vCPUs (AMD EPYC).", "B3LYP relaxation (36 atoms, 10 k-points, 8 steps): 7.5 min on 32 vCPUs (Intel Xeon).", "r²SCAN single point with band energies, 5 runs (36 atoms, 10 k-points): from 39 s (bands at 20 k-points) to 71 s (bands at 31 k-points) on 16 vCPUs (Intel Xeon), summing to 4.2 min.", "B3LYP single point with band energies (36 atoms, 6 k-points, bands at 5 k-points): 67 s on 32 vCPUs (AMD EPYC).", "Together these used 6.4 vCPU-hours."]}}